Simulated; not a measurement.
{"formula": "La2O", "space_group": "P4/mmm", "property": "electric field gradients and quadrupole couplings", "method": {"name": "r²SCAN", "program": "dft", "known_error": "In our tests on 74 crystals, 83 quadrupole couplings of various elements lay typically 10% from the measured ones, and within 25% four times in five, though small ones can be far off."}, "notes": ["The gradients are for atoms at rest. Vzz is the tensor's principal value of largest size. A coupling is the size of eQVzz/h, for the isotope's tabulated quadrupole moment Q (Stone, IAEA, INDC(NDS)-0833, 2021). A site's number counts its element's sites in the structure's order."], "caution": "Some of these results are doubtful; see the notes after them.", "values": {"sites": {"La1": {"Vzz_1e21_V_per_m2": -20.8, "asymmetry": 0.0, "Vzz_axis": "along c (towards a neighbouring O)", "isotope": "139La", "quadrupole_coupling_size_MHz": 104, "highest_NQR_line_MHz": 22.2}, "La2": {"Vzz_1e21_V_per_m2": 22.7, "asymmetry": 0.0, "Vzz_axis": "along c", "isotope": "139La", "quadrupole_coupling_size_MHz": 113, "highest_NQR_line_MHz": 24.3}, "O": {"Vzz_1e21_V_per_m2": -1.14, "asymmetry": 0.0, "isotope": "17O", "quadrupole_coupling_size_MHz": 0.704, "highest_NQR_line_MHz": 0.211}}}, "structure": {"cell": {"a": 3.674, "c": 5.127}, "sites": [["La", "1a", 0, 0, 0], ["La", "1d", 0.5, 0.5, 0.5], ["O", "1b", 0, 0, 0.5]], "relaxed_in": "r²SCAN", "starting_structure": "a calculated one from the Alexandria database"}, "ground_state": {"method": "r²SCAN", "program": "dft", "energy_above_hull_meV_per_atom": 40, "magnetic_order": "none"}, "notes_on_the_results": {"notes": ["At O, a coarser mesh of k-points may change the gradient by up to a quarter, or by 0.04 × 10²¹ V/m² where it is small."]}, "run_times": {"this_property": ["r²SCAN single point with electric field gradients (3 atoms, 14,520 k-points): 9 s on 16 vCPUs (AMD EPYC).", "r²SCAN single point with electric field gradients (3 atoms, 5,324 k-points): 13 s on 4 vCPUs (AMD EPYC).", "Together these used 3.3 vCPU-minutes."]}}